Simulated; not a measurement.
{"formula": "Ba2HfTiSe6", "space_group": "R-3m", "property": "plasma frequency and Fermi velocity", "method": {"name": "r²SCAN+rVV10", "program": "The DFT code and BoltzTraP2 26.3.1", "known_error": "In our tests on 28 metals, its plasma frequencies missed the measured ones by 13% in the median and were mostly too high, most of all in the magnets Fe and FeSn, at 1.7 and 2.6 times the measured."}, "notes": ["BoltzTraP2 interpolated the bands from 14928 irreducible k-points. The sums over the Fermi surface are at 300 K, without spin–orbit coupling. The plasma frequency is Drude's, unscreened. All electrons are taken to have one mean free path λ, which isn't calculated. Correlations that make electrons heavier are left out."], "caution": "Some of these results are doubtful; see the notes after them.", "structure": {"cell": {"a": 7.177, "c": 36.339}, "sites": [["Ba", "6c", 0, 0, 0.1241], ["Ba", "6c", 0, 0, 0.2941], ["Hf", "6c", 0, 0, 0.4148], ["Ti", "3a", 0, 0, 0], ["Ti", "3b", 0, 0, 0.5], ["Se", "18h", 0.1633, 0.8367, 0.0403], ["Se", "18h", 0.1646, 0.8354, 0.2077]], "relaxed_in": "r²SCAN+rVV10", "starting_structure": "a calculated one from the Alexandria database"}, "values": {"plasma_frequency_eV": 0.48, "rms_fermi_velocity_1e5_m_per_s": 2.59, "resistivity_times_mean_free_path_1e-16_ohm_m2": 595, "lowest_plasma_frequency_eV": 0.47, "highest_plasma_frequency_eV": 0.49, "resistivity_times_mean_free_path_along_best_axis_1e-16_ohm_m2": 586, "resistivity_times_mean_free_path_along_worst_axis_1e-16_ohm_m2": 613}, "ground_state": {"method": "r²SCAN+rVV10", "program": "dft", "energy_above_hull_meV_per_atom": 60, "magnetic_order": "none"}, "notes_on_the_results": {"notes": ["The plasma frequency is 0.47 eV in the ab plane and 0.49 along c, with a root mean square of 0.48. On their own k-mesh, these sums have 0.035 states per eV and atom at the Fermi level.", "The resistivity times λ is 586 × 10⁻¹⁶ Ω m² in the ab plane and 613 along c, with a harmonic mean of 595.", "In this method it has few carriers, whose number rests on a slight overlap of the bands, so these figures are only rough.", "The remaining notes are on the crystal's structure and ground state.", "The ground state's bands, in r²SCAN+rVV10, touch or overlap only slightly, and that functional can close a real gap."]}, "run_times": {"this_property": ["r²SCAN+rVV10 single point with band energies, 37 runs (20 atoms, 49 k-points): from 15 s (bands at 28 k-points) to 5.1 min (bands at 992 k-points) on 16 vCPUs, summing to 98 min.", "BoltzTraP2, band interpolation and Boltzmann transport, 6 runs (20 atoms): from 2 s (10 bands, 28 irreducible k-points) to 34 s (10 bands, 2,480 irreducible k-points) on 4 vCPUs (Intel Xeon), summing to 47 s.", "BoltzTraP2, band interpolation and Boltzmann transport, 2 runs (20 atoms, 10 bands): 4.7 min (6,944 irreducible k-points) and 22 min (14,928 irreducible k-points) on 32 vCPUs.", "Together these used 41 vCPU-hours."]}}